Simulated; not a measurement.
{"formula": "Ni2VSe3", "space_group": "P2_1/m", "property": "orbital make-up of the electronic states", "method": {"name": "r²SCAN+rVV10, with Löwdin's projections of the states", "program": "our DFT code", "known_error": "In our tests on 61 crystals, our DFT code and VASP agreed within 0.05 eV on a centre and 1 point on a share nine times in ten, but another choice of orbitals often changes a share by 10 to 60% of itself, and typically moves a centre by 0.1 eV, or by 0.3 for an early metal's d and 0.7 for a metal's p."}, "notes": ["Our DFT code projects the states on free atoms' orbitals, made orthogonal by Löwdin's method, and our own script averages over energy, so counts and shares are approximate.", "A shell's centre is the mean energy of the middle 80% of its filled states, over all its element's atoms, and its marks are the means around their 10% and 90% points. Its count includes its share of the bonds, so a formally empty shell has one too.", "Energies are from the Fermi level, and states are counted down to −12 eV, or −17 for V 3d and Se 4p. A shell may have gaps between its marks, so its centre is a mean and needn't be a level. Weight in a distant band can pull a mark far out, and the centre too.", "Densities of states are of both spins, and are converged to about 5%, except beside narrow peaks and in dips. Those at the Fermi level are averaged over about 0.1 eV, so beside a steep edge they take in its tail.", "The rest of the states lies in shells that aren't named, such as most elements' outer s, or in no orbital, as between the atoms. Most metals' empty p shells aren't projected on, so their neighbours' counts and shares take in part of that weight.", "These states are calculated without spin–orbit coupling, which would split Se 4p.", "The remaining notes are on the crystal's structure and ground state.", "Without a U, r²SCAN+rVV10 can turn an insulating sulfide or selenide with moments into a metal, as r²SCAN did GaV₄S₈ in our tests, though most such metals had no gap in HSE06 either.", "r²SCAN+rVV10 can give a metal moments that are too large, or that the real one lacks, and can choose the wrong order."], "values": {"filled_shells": {"Ni 3d": {"electrons_per_atom": 8.8, "centre_eV": -2.13, "lower_mark_eV": -4.3, "upper_mark_eV": -0.7}, "V 3d": {"electrons_per_atom": 3.9, "centre_eV": -2.23, "lower_mark_eV": -5.5, "upper_mark_eV": -0.5}, "Se 4p": {"electrons_per_atom": 4.5, "centre_eV": -3.91, "lower_mark_eV": -5.9, "upper_mark_eV": -1.1}}, "states_at_the_fermi_level_per_eV_per_atom": 0.49, "mean_states_per_eV_per_atom_in_ranges_from_the_fermi_level": {"−1.5 to 0 eV": 1.07, "−0.3 to 0 eV": 0.64, "0 to 0.3 eV": 0.37, "0 to 1.5 eV": 0.59}, "shares_at_the_fermi_level_percent": {"Ni 3d": 50, "Se 4p": 31, "V 3d": 15, "the rest": 3}, "states_at_the_fermi_level_per_eV_per_atom_of_its_element": {"Ni 3d": 0.74, "V 3d": 0.45, "Se 4p": 0.31}}, "structure": {"cell": {"a": 6.826, "b": 3.511, "c": 9.415, "beta": 103.95}, "sites": [["Ni", "2e", 0.0599, 0.25, 0.4304], ["Ni", "2e", 0.5948, 0.25, 0.0866], ["V", "2e", 0.216, 0.25, 0.7056], ["Se", "2e", 0.5667, 0.25, 0.8292], ["Se", "2e", 0.7186, 0.25, 0.4865], ["Se", "2e", 0.9469, 0.25, 0.1742]], "relaxed_in": "r²SCAN+rVV10", "starting_structure": "a calculated one from the Open Quantum Materials Database"}, "ground_state": {"method": "r²SCAN+rVV10", "program": "our DFT code", "energy_above_hull_meV_per_atom": 52, "magnetic_order": "antiferromagnetic"}, "notes_on_the_results": {"notes": ["Within 1.5 eV of the Fermi level the density of states, per eV and atom and averaged over about 0.1 eV, is highest (1.43) at −0.95 eV. It stays above half of that from −2.68 to −0.28 eV, which reaches beyond those 1.5 eV. Within 1.5 eV of the Fermi level it is lowest (0.30) at +0.25 eV."]}, "run_times": {"this_property": ["Our DFT code, r²SCAN+rVV10 single point with density of states (24 atoms, 120 k-points, 798-point k-mesh for the density of states, spin-polarised): 3.9 min on 16 vCPUs (AMD EPYC)."]}}